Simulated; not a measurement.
{"formula": "WMoTeSe2S", "space_group": "P3m1", "property": "orbital make-up of the electronic states", "method": {"name": "r²SCAN+rVV10, with Löwdin's projections of the states", "program": "our DFT code", "known_error": "In our tests on 61 crystals, our DFT code and VASP agreed within 0.05 eV on a centre and 1 point on a share nine times in ten, but another choice of orbitals often changes a share by 10 to 60% of itself, and typically moves a centre by 0.1 eV, or by 0.3 for an early metal's d and 0.7 for a metal's p."}, "notes": ["Our DFT code projects the states on free atoms' orbitals, made orthogonal by Löwdin's method, and our own script averages over energy, so counts and shares are approximate.", "A shell's centre is the mean energy of the middle 80% of its filled states, over all its element's atoms, and its marks are the means around their 10% and 90% points. Its count includes its share of the bonds, so a formally empty shell has one too.", "Energies are from the Fermi level, and states are counted down to −17 eV. A shell may have gaps between its marks, so its centre is a mean and needn't be a level. Weight in a distant band can pull a mark far out, and the centre too.", "Densities of states are of both spins, and are converged to about 5%, except beside narrow peaks and in dips. Those at the Fermi level are averaged over about 0.1 eV, so beside a steep edge they take in its tail.", "The rest of the states lies in shells that aren't named, such as most elements' outer s, or in no orbital, as between the atoms. Most metals' empty p shells aren't projected on, so their neighbours' counts and shares take in part of that weight.", "These states are calculated without spin–orbit coupling, which would split Se 4p, Te 5p and W 5d."], "caution": "The crystal's structure or ground state is in some doubt; see the notes after the results.", "values": {"filled_shells": {"W 5d": {"electrons_per_atom": 5.1, "centre_eV": -2.98, "lower_mark_eV": -7.6, "upper_mark_eV": -0.7}, "Mo 4d": {"electrons_per_atom": 5.1, "centre_eV": -3.62, "lower_mark_eV": null, "upper_mark_eV": -1.3}, "Te 5s": {"electrons_per_atom": 1.8, "centre_eV": -11.45, "lower_mark_eV": -13.3, "upper_mark_eV": -5.6}, "Te 5p": {"electrons_per_atom": 4.1, "centre_eV": -3.46, "lower_mark_eV": -6.5, "upper_mark_eV": -0.8}, "Se 4p": {"electrons_per_atom": 4.2, "centre_eV": -3.89, "lower_mark_eV": -6.2, "upper_mark_eV": -1.8}, "S 3p": {"electrons_per_atom": 4.3, "centre_eV": -4.37, "lower_mark_eV": -6.4, "upper_mark_eV": -2.3}}, "states_at_the_fermi_level_per_eV_per_atom": 0.062, "mean_states_per_eV_per_atom_in_ranges_from_the_fermi_level": {"−1.5 to 0 eV": 0.41, "−0.3 to 0 eV": 0.14, "0 to 0.3 eV": 0.033, "0 to 1.5 eV": 0.37}, "shares_at_the_fermi_level_percent": {"Te 5p": 57, "Mo 4d": 25, "W 5d": 10, "S 3p": 3, "the rest": 5}, "states_at_the_fermi_level_per_eV_per_atom_of_its_element": {"W 5d": 0.039, "Mo 4d": 0.094, "Te 5s": 0.0, "Te 5p": 0.21, "Se 4p": 0.0, "S 3p": 0.011}}, "structure": {"cell": {"a": 3.324, "c": 26.468}, "sites": [["W", "1a", 0, 0, 0], ["W", "1b", "1/3", "2/3", 0.2622], ["Mo", "1a", 0, 0, 0.5145], ["Mo", "1b", "1/3", "2/3", 0.7528], ["Te", "1a", 0, 0, 0.1908], ["Te", "1a", 0, 0, 0.3337], ["Se", "1a", 0, 0, 0.6905], ["Se", "1a", 0, 0, 0.8152], ["Se", "1b", "1/3", "2/3", 0.0626], ["Se", "1b", "1/3", "2/3", 0.9374], ["S", "1b", "1/3", "2/3", 0.4575], ["S", "1b", "1/3", "2/3", 0.5716]], "relaxed_in": "r²SCAN+rVV10", "starting_structure": "a calculated one from the Alexandria database"}, "ground_state": {"method": "r²SCAN+rVV10", "program": "our DFT code", "energy_above_hull_meV_per_atom": 80, "magnetic_order": "none"}, "notes_on_the_results": {"notes": ["Part of Mo 4d lies far down, among the s bands, which pull its lower mark down to −8.4 eV, so that isn't given as a value.", "Within 1.5 eV of the Fermi level the density of states, per eV and atom and averaged over about 0.1 eV, is highest (0.92) at +1.30 eV. Within 1.5 eV of the Fermi level it is lowest (0.032) at +0.10 eV.", "The remaining notes are on the crystal's structure and ground state.", "Another structure of this formula, one from the Materials Project in space group P3m1 too but with its atoms arranged differently, lies 34 meV per atom below the crystal.", "The ground state's bands, in r²SCAN+rVV10, touch or overlap only slightly, and that functional can close a real gap."]}, "run_times": {"this_property": ["Our DFT code, r²SCAN+rVV10 single point with density of states (12 atoms, 432 k-points, 1,587-point k-mesh for the density of states): 50 s on 16 vCPUs (AMD EPYC)."]}}